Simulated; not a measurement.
{"what": "the F 1s, Si 2p and O 1s XPS lines at a defect", "defect": "a dangling bond on Si, backed by two Si and one O", "passivant": "F", "place": "0.5 Å into the Si from interface 1, the upper (001) face of Si under SiO₂", "stack": "La-doped HfO₂/SiO₂ on Si(001)", "series": ["XPS lines: F on the dangling bonds in a stack of La-doped HfO₂/SiO₂ on Si(001)"], "model": "The clean cell has 287 atoms and is 10.9 × 10.9 Å in the plane. It repeats 16 Å of Si, 6 Å of amorphous SiO₂, 11 Å of amorphous HfO₂ and 6 Å of amorphous SiO₂, with no vacuum. The cell is a periodic stack of 16 Å of Si(001), at its own r²SCAN lattice in the plane, and 11 Å of amorphous HfO₂, of about 9.0 g/cm³, with 6 Å of amorphous SiO₂ between them on each side. Two La atoms (1.7×10¹⁴ cm⁻²) lie at each interface of the SiO₂ with the HfO₂, as a dipole layer. The channel's two faces have 24 Si–O and 4 Si–H bonds, and 2 Si–Si between their own atoms. The film has just enough oxygen to close every shell. The learned potentials NEP89 and PET-MAD melted the film and cooled it over about 160 ps, with restraints that kept the faces' chosen bonds, the layers and a small dipole, and kept it from crystallising. It was chosen from several such quenches for a clean gap and a weak field in the channel, in r²SCAN. r²SCAN made and undid 24 defects in it, to let it settle, and relaxed its atoms and its period. A real interface has many local structures, and this is only one model.", "method": "XPS binding energies by ΔSCF in VASP 6.6.1, with plane waves to 420 eV and PAW potentials, in the screened hybrid HSE06, the meta-GGA r²SCAN and the GGA PBEsol, each self-consistent. A binding energy is the total energy with one core electron taken from one atom, less the ground state's, with the atoms held. The valence electrons relax about the hole. The hole is spherical and has no spin, and the other core electrons are frozen, so there are no multiplets, spin–orbit splittings, satellites or widths. The structures were relaxed beforehand in our DFT code's HSE06. The runs have the one k-point (¼, ¼, ¼). The electron leaves the cell, and the hole's periodic images are removed by this study's own solution of Komsa and Pasquarello's model, with the layers' calculated optical permittivities. That leaves a lone hole at its nearest interface, with the thick layer on each side going on for ever, and with any layer of under 8.5 Å between them as it is. No layer has free carriers. The defect has the lowest form that a search found near its site, from starts that were built by rule or proposed by learned potentials. It's named as it was built, and its bonds show what it became. Only a few of the added and near atoms have a hole. Most near ones were picked for a bond to an added atom or for the largest change of their potential in our DFT code, so they aren't typical. Each charge has the spin that a search for lower electronic states found in our DFT code, and keeps it with the hole. Of the charges that stayed at the defect, those given are up to three that HSE06 has lowest as the Fermi level crosses the gap of Si, with the one at its top, and the neutral one of a bare O vacancy. None under −4 was tried, and those over +4 only for some impurities and added protons. The defect's own images are removed by that model too, with static permittivities, and its cell is lined up with the clean stack at the far atoms. The PAW files are F, H, Hf_sv_GW, La, O and Si_GW. VASP's warning from BRMIX comes once, as a charged cell's run starts from neutral atoms' densities, and is harmless there. Where mixing didn't settle, a run went on by direct minimisation, and any error from FEXCP is that first try's.", "known_errors": "Against measurements, this study's HSE06 values (r²SCAN's at metals) were off on average by 0.32 eV (28.4%) in 55 shifts of atoms at interfaces or defects (with the right sign in 50 of the 51 of 0.3 eV or more), 0.33 eV (12.1%) in 16 shifts between layers (with the right sign in 16 of the 16 of 0.3 eV or more) and 0.42 eV (42% of a typical shift of 1 eV) in 38 lines counted from another element's or from a metal's Fermi level. Our marks are 25% with nine right signs in ten for each of the first two groups, and 0.5 eV for the third. By those, the first misses. Without GeO₂'s values, whose miss led us to change Ge's PAW file, the first group was 0.29 eV (26.6%) off, and the first misses. 49 more measured values have no calculated one. A measured peak's assignment to a bonding is itself often inferred, and some were measured on another shell, as Ga's and Ge's 3d. Of the shifts in the first two groups, Si's 36 were 0.20 eV (10.8%) off; O's 12 were 0.50 eV (32.1%) off. As a test of the frozen core, HSE06's shifts between gas molecules were set against all-electron ΔSCF in PySCF: F 1s was, on average over 9 shifts, 0.05 eV (3%) off, mostly too large; Si 2p was, on average over 5 shifts, 0.26 eV (12%) too large; O 1s was, on average over 15 shifts, 0.02 eV (1%) off. In r²SCAN, a cell of twice the area moved six shifts in three clean stacks by up to 0.04 eV (4% of a shift of 1 eV), and a 4 × 4 mesh of k-points by up to 0.01. A shift between two layers includes this model's interface dipole. Its error can only be judged from the band offsets, which have the functional's own error too. Over this study's defects the size checks average 0.02, 0.03 and 0.07 eV at charges 0, ±1 and ±2 (about 9, 3 and 6% of the initial-state changes), though far-reaching forms have none. At ±3 and ±4, where few have one, the correction for the defect's images averages 0.4 eV (25%). No higher charge has one, so those are the least sure. ", "notes": ["No hole was made on La, as in tests that pulled its empty 4f shell under the filled levels, and didn't converge."], "conventions": "A shift is positive where the binding energy is higher, and counts from a layer's mean line in the clean stack: Si 2p from that of the Si and O 1s from that of the amorphous SiO₂ between interfaces 1 and 2. A mean line is that of the layer's regular inner atoms, with their mean initial state and the mean screening of up to three of them. A shift's initial-state part is that of the core's Kohn–Sham level in the ground state, and its final-state part is the rest, which comes from how the hole is screened. Each binding energy is calculated as a difference from the same line in a gas, and put on an absolute scale by the measured F 1s at 694.23 eV in HF (as given in Huang, J. Chem. Theory Comput., 20, 7990, 2024), Si 2p at 107.3 eV in SiH₄ (as given in Ozaki, arXiv:1607.05544, 2016) and O 1s at 539.9 eV in H₂O (as given in Huang, J. Chem. Theory Comput., 20, 7990, 2024). A shift uses no measured value. The valence edge of Si is its bulk's, at the layer's middle in the clean stack, in each functional's own bands, and a crystal's includes spin–orbit coupling. Its distance from this cell's last filled level is our DFT code's, with r²SCAN's for PBEsol. A measurement from the Fermi level is higher by that level's height over the edge. An IAO charge is an atom's charge in our DFT code's intrinsic atomic orbitals, in HSE06, without the hole. Atoms keep their numbers in the clean stack. A depth counts from the plane that divides two layers, which an interface's own atoms can lie on either side of. Interface 1 is the upper (001) face of Si under SiO₂. Interface 2 is the first interface of SiO₂ with HfO₂. Interface 3 is the second interface of SiO₂ with HfO₂. Interface 4 is the lower (001) face of Si under SiO₂. Added atoms follow the last. A change is an atom's binding energy with the defect, less its own in the clean stack. Places in Å count from the defect's centre, with z across the layers.", "mean_lines_of_the_clean_stack": [{"line": "Si 2p", "layer": "Si", "inner_atoms": 64, "of_which_a_hole_counts_in_the_mean": 1, "shift_eV": "the zero", "Si 2p binding energy from the valence edge of Si, eV": {"HSE06": 99.15, "r²SCAN": 99.28, "PBEsol": 99.59}, "standard_deviation_of_their_initial_state_shifts_in_PBEsol_eV": 0.07, "slope_of_the_layer's_initial_state_shifts_along_z_in_PBEsol_eV_per_nm": 0.04, "part of the line that is screening by the other layers, in the continuum model, eV": 0.02}, {"line": "Si 2p", "layer": "amorphous SiO₂ between interfaces 1 and 2", "inner_atoms": 10, "of_which_a_hole_counts_in_the_mean": 3, "shift_eV": {"HSE06": 3.79, "r²SCAN": 3.88, "PBEsol": 3.49}, "Si 2p binding energy from the valence edge of Si, eV": {"HSE06": 102.93, "r²SCAN": 103.16, "PBEsol": 103.09}, "standard_deviation_of_their_initial_state_shifts_in_PBEsol_eV": 0.25, "slope_of_the_layer's_initial_state_shifts_along_z_in_PBEsol_eV_per_nm": 0.08, "part of the line that is screening by the other layers, in the continuum model, eV": -0.59}, {"line": "O 1s", "layer": "amorphous SiO₂ between interfaces 1 and 2", "inner_atoms": 15, "of_which_a_hole_counts_in_the_mean": 3, "shift_eV": "the zero", "O 1s binding energy from the valence edge of Si, eV": {"HSE06": 532.13, "r²SCAN": 532.43, "PBEsol": 532.57}, "standard_deviation_of_their_initial_state_shifts_in_PBEsol_eV": 0.16, "slope_of_the_layer's_initial_state_shifts_along_z_in_PBEsol_eV_per_nm": 0.08, "part of the line that is screening by the other layers, in the continuum model, eV": -0.53}, {"line": "O 1s", "layer": "amorphous HfO₂", "inner_atoms": 26, "of_which_a_hole_counts_in_the_mean": 3, "shift_eV": {"HSE06": -2.17, "r²SCAN": -2.19, "PBEsol": -2.09}, "O 1s binding energy from the valence edge of Si, eV": {"HSE06": 529.96, "r²SCAN": 530.24, "PBEsol": 530.49}, "standard_deviation_of_their_initial_state_shifts_in_PBEsol_eV": 0.27, "slope_of_the_layer's_initial_state_shifts_along_z_in_PBEsol_eV_per_nm": 0.19, "part of the line that is screening by the other layers, in the continuum model, eV": 0.0}, {"line": "Si 2p", "layer": "amorphous SiO₂ between interfaces 3 and 4", "inner_atoms": 10, "of_which_a_hole_counts_in_the_mean": 3, "shift_eV": {"HSE06": 3.65, "r²SCAN": 3.74, "PBEsol": 3.37}, "Si 2p binding energy from the valence edge of Si, eV": {"HSE06": 102.8, "r²SCAN": 103.03, "PBEsol": 102.96}, "standard_deviation_of_their_initial_state_shifts_in_PBEsol_eV": 0.31, "slope_of_the_layer's_initial_state_shifts_along_z_in_PBEsol_eV_per_nm": -0.04, "part of the line that is screening by the other layers, in the continuum model, eV": -0.53}, {"line": "O 1s", "layer": "amorphous SiO₂ between interfaces 3 and 4", "inner_atoms": 14, "of_which_a_hole_counts_in_the_mean": 3, "shift_eV": {"HSE06": -0.21, "r²SCAN": -0.22, "PBEsol": -0.2}, "O 1s binding energy from the valence edge of Si, eV": {"HSE06": 531.92, "r²SCAN": 532.21, "PBEsol": 532.37}, "standard_deviation_of_their_initial_state_shifts_in_PBEsol_eV": 0.18, "slope_of_the_layer's_initial_state_shifts_along_z_in_PBEsol_eV_per_nm": -0.04, "part of the line that is screening by the other layers, in the continuum model, eV": -0.53}], "the_same_atoms_in_the_clean_stack": [{"atom": "Si95", "place": "0.5 Å into the Si from interface 1", "bonds_angstrom": {"H106": 1.484, "O98": 1.654, "Si84": 2.339, "Si85": 2.343}, "iao_charge": 0.68, "Si 2p shift, eV": {"HSE06": 1.11, "r²SCAN": 1.16, "PBEsol": 1.0}, "parts_of_PBEsol's_shift_eV": {"initial_state": 0.4, "final_state": 0.6}}, {"atom": "O98", "place": "0.1 Å into the Si from interface 1", "bonds_angstrom": {"Si96": 1.639, "Si95": 1.654}, "bond_angles_degrees": [145], "iao_charge": -0.89, "O 1s shift, eV": {"HSE06": -1.14, "r²SCAN": -1.12, "PBEsol": -1.1}, "parts_of_PBEsol's_shift_eV": {"initial_state": -0.04, "final_state": -1.06}}], "with_the_defect": [{"charge": "0", "net_spin_moment_mu_B": 0, "Fermi levels at which our DFT code's HSE06 has it lowest of the charges that stayed at the defect, in eV over the valence edge of Si where that layer comes nearest, in a gap of 1.13 eV": [0.0, 1.13], "place": "0.1 Å into the amorphous SiO₂ from interface 1", "new_bonds_angstrom": {"Si95–F288": 1.6}, "atoms_with_a_hole": [{"atom": "F288", "which": "added", "place": "0.7 Å into the amorphous SiO₂ from interface 1", "bonds_angstrom": {"Si95": 1.596}, "iao_charge": -0.54, "F 1s binding energy from the valence edge of Si, eV": {"HSE06": 685.31, "r²SCAN": 685.65, "PBEsol": 685.72}}, {"atom": "Si95", "which": "bonded to the added F", "place": "0.6 Å into the Si from interface 1", "bonds_angstrom": {"F288": 1.596, "O98": 1.64, "Si84": 2.331, "Si85": 2.334}, "iao_charge": 1.14, "Si 2p shift, eV": {"HSE06": 1.98, "r²SCAN": 2.01, "PBEsol": 1.79}, "parts_of_PBEsol's_shift_eV": {"initial_state": 1.04, "final_state": 0.75}, "change_eV": {"HSE06": 0.87, "r²SCAN": 0.85, "PBEsol": 0.79}, "parts_of_PBEsol's_change_eV": {"initial_state": 0.64, "final_state": 0.15}}, {"atom": "O98", "which": "2.0 Å from the defect's centre", "place": "0.1 Å into the Si from interface 1", "bonds_angstrom": {"Si95": 1.64, "Si96": 1.647}, "bond_angles_degrees": [144], "iao_charge": -0.89, "O 1s shift, eV": {"HSE06": -0.97, "r²SCAN": -0.95, "PBEsol": -0.95}, "parts_of_PBEsol's_shift_eV": {"initial_state": 0.1, "final_state": -1.05}, "change_eV": {"HSE06": 0.17, "r²SCAN": 0.17, "PBEsol": 0.15}, "parts_of_PBEsol's_change_eV": {"initial_state": 0.14, "final_state": 0.01}}], "near_atoms_angstrom": {"Si95": [0.33, 0.32, -0.65], "F288": [-0.34, -0.32, 0.65], "O98": [1.47, 1.39, -0.15], "Si85": [1.42, -1.34, -1.89], "Si84": [-1.26, 1.43, -1.93], "O201": [1.97, -0.15, 2.61], "O260": [-0.09, 1.23, 3.35], "Si96": [2.63, 2.44, -0.68], "O105": [2.91, -2.04, 0.91], "Si94": [2.47, -2.85, -0.44], "O103": [-2.12, 3.13, 0.71], "Si92": [-2.82, 2.59, -0.66], "Si215": [1.53, 1.16, 3.45], "Si138": [2.84, -1.5, 2.43], "Si76": [-2.63, -0.05, -3.16], "Si77": [-0.04, -2.69, -3.14], "Si79": [0.1, 2.82, -3.24], "Si80": [2.81, -0.04, -3.29], "O101": [-3.27, -3.12, 1.31]}, "PBEsol's initial-state changes of the near atoms' lines, with no hole, eV": {"Si95 2p": 0.64, "O98 1s": 0.14, "Si85 2p": -0.01, "Si84 2p": -0.01, "O201 1s": -0.06, "O260 1s": -0.07, "Si96 2p": 0.08, "O105 1s": 0.0, "Si94 2p": 0.03, "O103 1s": 0.01, "Si92 2p": 0.03, "Si215 2p": -0.04, "Si138 2p": -0.02, "Si76 2p": 0.01, "Si77 2p": 0.01, "Si79 2p": 0.02, "Si80 2p": 0.02, "O101 1s": -0.01}}], "agreement_of_the_functionals_on_the_changes": {"margin": 0.1, "all methods": {"on_each_atom's_sign": {"agree": 2, "disagree": 0}, "on_each_pair's_order": {"agree": 1, "disagree": 0}}, "r²SCAN against HSE06": {"on_each_atom's_sign": {"agree": 2, "disagree": 0}, "on_each_pair's_order": {"agree": 1, "disagree": 0}, "mean_difference": -0.01, "mean_absolute_difference_as_percent_of_the_mean_size": 1.9, "mean_absolute_difference_in_changes_between_atoms_as_percent_of_their_mean_size": 2.9}, "PBEsol against HSE06": {"on_each_atom's_sign": {"agree": 2, "disagree": 0}, "on_each_pair's_order": {"agree": 1, "disagree": 0}, "mean_difference": -0.05, "mean_absolute_difference_as_percent_of_the_mean_size": 9.6, "mean_absolute_difference_in_changes_between_atoms_as_percent_of_their_mean_size": 8.6}}, "median minutes for one hole on 32 CPUs, with each functional starting from the last one's orbitals": {"PBEsol": 37.4, "r²SCAN": 13.9, "HSE06": 62.4}, "run_times": ["single points of the ground state in VASP, in PBEsol, then r²SCAN, then HSE06, 2 runs (287 atoms): 7,188 to 8,296 s each on 32 vCPUs (AMD EPYC).", "single points with a core hole in VASP, in PBEsol, then r²SCAN, then HSE06, 21 runs (287 atoms): 3,583 to 11,647 s each on 32 vCPUs (AMD EPYC, Intel Xeon)."]}